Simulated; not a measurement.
{"fragment": "CH3CH(CH3)NCCH2", "formula": "C5H9N", "face": "NiSi₂(111)", "about": "Part of a network of reactions for the thermal atomic layer deposition of NiSi2 on itself. The slab was cut from the crystal at rev-vdW-DF2's lattice (a = 5.437 Å), and is 10.9 Å thick, with its lowest 50% of atoms held and Si outermost. In rev-vdW-DF2 it had the lowest surface energy of 18 endings of 9 low-index faces that aren't polar, each in its smallest cell, at chemical potentials midway between those of the film's equilibria with its two neighbouring solids. In rev-vdW-DF2's tests of this slab with Cl, CO and an adatom, a finer k-mesh than the energies' moved an energy of adsorption by up to 0.02 eV (2.5%), a wider cell (where the site was the same) by 0.009 eV (1.1%), and more held layers by 0.01 eV (1.2%), where the percentages are of those energies' mean size.", "method": "Plane-wave PAW DFT. rev-vdW-DF2 made the structures and vibrations, from starts that learned potentials proposed, and r²SCAN+rVV10, optB88-vdW and RPBE are single points on those structures. optB88-vdW is close kin to rev-vdW-DF2, so their agreement shows little, and RPBE has no dispersion, so it binds large fragments too weakly. A star marks what is adsorbed. Each fragment is alone in its cell on a clean face, where a film that grows is crowded and rough. Energies are electronic, with no zero-point energy unless they say so. The slab is Ni36Si72, with its lowest 54 atoms held, in a cell of 1.15 nm² by 30 Å, with a dipole correction. Its k-mesh is 2×2 shifted for structures and 3×3 shifted for energies, which are extrapolated from a Gaussian smearing of 0.2 eV. Each energy had a search for lower electronic states. rev-vdW-DF2's also tested for a magnet, and the other methods have spin only where it found one. Free molecules and solids were relaxed in rev-vdW-DF2 too, in cells and meshes of their own, and each method has one cutoff for them and the slab. Atoms count as bonded within 1.22 times the sum of their covalent radii plus 0.1 Å, and hollows of different stacking aren't told apart. Wavenumbers are with the slab held still, so by the reduced mass the stretch of a bond to one of its atoms is too low, by up to about half where that atom is much the lighter.", "search": "The learned potential PET-MAD relaxed 112 starts, which were made by docking it at random sites. It then tried 96 changes to the lowest. Another learned potential relaxed 144 more starts. DFT relaxed 5 of the proposed structures.", "known_errors": ["Against 9 binding energies of H, O and small molecules on Ru, Rh and Ir, derived from measurements, the mean absolute error was 0.33 eV (29% of the mean size) in rev-vdW-DF2, 0.49 (43%) in r²SCAN+rVV10, 0.33 (29%) in optB88-vdW and 0.29 (25%) in RPBE. In rev-vdW-DF2, all of them were too strong. RPBE's error is mostly that of NH₃ and two alkanes, which it binds too weakly or not at all. In rev-vdW-DF2, 7 differences between them of over 0.2 eV (0.61 on average) were 25% off, and 100% had the right sign. So rev-vdW-DF2 missed our pass mark (0.2 eV and 25%, with differences under 50% off and 85% right in sign). Trends between faces are barely tested. No measured case had a halogen, a precursor or a large ligand, or was on Mo or a compound.", "A random 75 early fragments were searched again, about three times as hard and from another seed. In rev-vdW-DF2 that found a state over 0.1 eV lower (3% of a mean formation energy) in 6 of them, by at most 0.8 eV. The larger ones among them had had about 50 to 65 starts on PET-MAD, where later ones have 112."], "adsorption_energy_eV": {"reaction": "CH3CH(CH3)NCCH2(g) → CH3CH(CH3)NCCH2*", "rev-vdW-DF2": -2.23, "r²SCAN+rVV10": -2.48, "optB88-vdW": -2.24, "RPBE": -0.92, "range": "1.56 eV, 79% of their mean size (0.25 eV without RPBE)", "signs": "agree"}, "formation_energy_eV": {"reaction": "5 CH4(g) + NH3(g) → CH3CH(CH3)NCCH2* + 7 H2(g)", "rev-vdW-DF2": 3.93, "r²SCAN+rVV10": 4.42, "optB88-vdW": 3.84, "RPBE": 5.86, "range": "2.02 eV, 45% of their mean size (0.58 eV without RPBE)", "signs": "agree"}, "desorption": {"about": "Whole, by detailed balance with an ideal gas, assuming that every collision sticks with no barrier, on 15 sites a nm². It may react sooner. The adsorbate's atoms vibrate harmonically on a rigid slab, with imaginary modes and those under 50 cm⁻¹ raised to that, which understates the entropy of what is loosely bound.", "°C": [200, 300, 400], "rev-vdW-DF2_zero_point_change_on_adsorbing_eV": 0.06, "free_energy_of_adsorption_at_10_Pa_eV": {"rev-vdW-DF2": [-0.72, -0.41, -0.11], "r²SCAN+rVV10": [-0.97, -0.66, -0.35], "optB88-vdW": [-0.73, -0.42, -0.11], "RPBE": [0.59, 0.9, 1.21]}, "log10_rate_constant_per_s": {"rev-vdW-DF2": [-3.7, 0.3, 3.1], "r²SCAN+rVV10": [-6.4, -1.9, 1.2], "optB88-vdW": [-3.8, 0.2, 3.0], "RPBE": [10.2, 11.8, 12.9], "range": [16.6, 13.7, 11.7], "range_without_RPBE": [2.7, 2.2, 1.9]}}, "in_rev-vdW-DF2": {"bonded": "C to 1 Si; C to 1 Ni and 1 Si; N to 1 Si", "bonds_to_the_slab_Å": {"C1–Si(s)": [1.95], "C4–Si(s)": [1.98], "C4–Ni(s)": [2.03], "N5–Si(s)": [1.77]}, "own_bonds_Å": {"C1–C4": 1.51, "C4–N5": 1.42, "N5–C6": 1.47, "C6–C8": 1.52, "C6–C12": 1.53}, "bader_charge_e": -1.84, "bader_charges_e": {"C1": -0.58, "C4": -0.32, "N5": -1.39, "C6": 0.35, "C8": 0.01, "C12": 0.02}, "work_function_eV": {"clean": 4.74, "with_it": 4.16}, "d_band_centre_of_the_bonded_atoms_when_clean_eV": -2.67, "largest_move_of_a_slab_atom_Å": 0.22, "wavenumbers_cm-1": "46 53 110 173 218 230 234 262 293 388 421 450 511 522 636 716 842 878 904 935 975 1040 1059 1105 1137 1154 1162 1303 1313 1347 1366 1374 1430 1431 1442 1453 2862 2932 2938 2938 2995 3004 3007 3015 3020", "poses_and_their_eV_above_it_on_the_structures_mesh": [["C to 1 Si; C to 1 Ni and 1 Si; N to 1 Si", 0.0], ["C to 1 Si; C to 1 Ni and 1 Si; N to 1 Si", 0.02]], "structure_Å": "C1 0.00 0.00 1.64; H2 0.50 0.46 2.50; H3 -0.30 -1.03 1.91; C4 -1.12 0.84 1.06; N5 -1.21 2.20 1.47; C6 -1.24 2.57 2.90; H7 -0.29 2.24 3.37; C8 -1.32 4.09 3.02; H9 -1.27 4.38 4.08; H10 -2.26 4.47 2.60; H11 -0.48 4.58 2.50; C12 -2.41 1.88 3.60; H13 -2.41 2.13 4.67; H14 -3.36 2.21 3.15; H15 -2.34 0.79 3.50; Si(s) 1.08 -0.15 0.02; Ni(s) -0.80 0.99 -0.94; Si(s) -2.64 -0.05 0.16; Si(s) -0.88 3.15 0.01"}, "run_times": ["a search for a fragment's poses with the learned potential PET-MAD (123 atoms): 913 s on 16 vCPUs (AMD EPYC).", "relaxations with a learned potential, and not DFT (123 atoms): 21 s on one shared H100.", "rev-vdW-DF2 relaxation of a slab, 6 runs (108 to 123 atoms): 33 to 1,495 s each on 16 vCPUs (AMD EPYC, Intel Xeon).", "rev-vdW-DF2 single point on a slab, with a search for lower electronic states, 3 runs (108 to 123 atoms): 26 to 393 s each on 16 vCPUs (AMD EPYC).", "r²SCAN+rVV10 single point on a slab, with a search for lower electronic states, 2 runs (108 to 123 atoms): 154 to 236 s each on 16 vCPUs (AMD EPYC, Intel Xeon).", "optB88-vdW single point on a slab, with a search for lower electronic states, 2 runs (108 to 123 atoms): 47 to 268 s each on 16 vCPUs (AMD EPYC, Intel Xeon).", "RPBE single point on a slab, with a search for lower electronic states, 2 runs (108 to 123 atoms): 34 to 63 s each on 16 vCPUs (AMD EPYC).", "rev-vdW-DF2 force constants of an adsorbate by finite differences in the DFT code, 3 runs (123 atoms): 519 to 855 s each on 16 vCPUs (AMD EPYC, Intel Xeon)."]}